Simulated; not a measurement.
{"formula": "CaMg2Al2N4", "space_group": "Cm", "property": "relaxed structure and formation energy", "method": {"name": "r²SCAN", "program": "dft", "known_error": "On compounds other than oxides and halides in our tests, it missed measured formation enthalpies by 0.06 eV per atom and volumes by 1.6% on average. Its competing phases and elements may have used any of our builds. Put on one zero, their energies agreed within 0.13 meV per atom in nine of ten, but about one magnetic run in fifty ended in another state."}, "notes": ["A learned potential took the relaxation's first steps, and DFT finished it. No distortion of lower symmetry was looked for, except any that an order of spins or orbitals brings, so the crystal may be unstable against one.", "The hull is built from a list of measured and predicted phases of these elements, in the same method. Most of those were relaxed by a learned potential and then loosely by DFT, which in a few left the potential's cell as it was.", "A label such as Mg1 counts that element's sites, in the structure's order.", "The formation energy is relative to fcc Ca, hcp Mg, fcc Al and N₂ molecules.", "The gap in r²SCAN is typically 20 to 30% too narrow, by our tests."], "values": {"formation_energy_eV_per_atom": -1.275, "energy_above_hull_meV_per_atom": 8, "cohesive_energy_eV_per_atom": 4.81, "band_gap_eV": 2.81, "gap_is_direct": false, "least_direct_gap_eV": 2.91, "density_g_per_cm3": 3.07, "volume_Å3_per_atom": 11.95, "magnetic_order": "none", "dimensions_of_bonding": 3, "is_polar": true, "nearest_neighbours_Å": {"Al–N": 1.87, "Mg–N": 2.02, "Ca–N": 2.55}, "neighbours": {"Ca": "6 N (2 at 2.55, 2 at 2.58 and 2 at 2.68 Å)", "Mg1": "5 N (4 at 2.02 to 2.16 and 1 at 2.83 Å) and 2 Al at 2.73 Å [distorted MgN₅ trigonal bipyramid]", "Mg2": "4 N (1 at 2.02, 2 at 2.03 and 1 at 2.30 Å) [MgN₄, with angles of 87, 107, 118 and 123°]", "Al1": "4 N (1 at 1.88, 1 at 1.89 and 2 at 1.90 Å) [AlN₄ tetrahedron, angles 102 to 118°]", "Al2": "4 N (1 at 1.87, 1 at 1.94 and 2 at 1.95 Å) [AlN₄ tetrahedron, angles 100 to 114°]", "N1": "1 Al at 1.88 Å, 3 Mg (1 at 2.02 and 2 at 2.03 Å) and 2 Ca at 2.55 Å", "N2": "2 Al at 1.95 Å, 2 Mg at 2.02 and 2.16 Å and 2 Ca at 2.68 Å", "N3": "2 Al at 1.89 and 1.94 Å, 2 Mg at 2.07 Å and 2 Ca at 2.58 Å", "N4": "3 Al (1 at 1.87 and 2 at 1.90 Å) and 2 Mg at 2.30 and 2.83 Å"}, "shortest_distances_of_other_pairs_Å": {"Mg–Al": 2.71, "Ca–Al": 3.01, "Mg–Mg": 3.1, "Ca–Mg": 3.15, "Al–Al": 3.24, "Ca–Ca": 3.26}, "lowest_mixture_of_other_formulas": [{"formula": "Ca3Al3N5", "space_group": "P-1", "share_of_atoms": 0.407, "formation_energy_eV_per_atom": -1.398, "structure_is_from": "the Materials Project"}, {"formula": "Mg3N2", "space_group": "Ia-3", "share_of_atoms": 0.37, "formation_energy_eV_per_atom": -0.922, "structure_is_from": "the Materials Project"}, {"formula": "AlN", "space_group": "P6_3mc", "share_of_atoms": 0.222, "formation_energy_eV_per_atom": -1.631, "structure_is_from": "the Materials Project"}], "energy_above_that_mixture_meV_per_atom": -1}, "structure": {"cell": {"a": 11.291, "b": 3.264, "c": 8.027, "beta": 133.36}, "sites": [["Ca", "2a", 0, 0, 0], ["Mg", "2a", 0.1978, 0, 0.8375], ["Mg", "2a", 0.6685, 0, 0.4817], ["Al", "2a", 0.412, 0, 0.6134], ["Al", "2a", 0.8458, 0, 0.2077], ["N", "2a", 0.2853, 0, 0.6865], ["N", "2a", 0.4304, 0, 0.1884], ["N", "2a", 0.6258, 0, 0.9077], ["N", "2a", 0.8577, 0, 0.4523]], "relaxed_in": "r²SCAN", "before_relaxation": {"source": "a calculated one, made by putting other elements into a structure from the Materials Project or the Crystallography Open Database and relaxing it with the learned potential PET-OMat", "space_group": "Cm", "cell": {"a": 11.362, "b": 3.288, "c": 8.084, "beta": 133.16}, "sites": [["Ca", "2a", 0, 0, 0], ["Mg", "2a", 0.1978, 0, 0.8383], ["Mg", "2a", 0.6682, 0, 0.4827], ["Al", "2a", 0.4142, 0, 0.6165], ["Al", "2a", 0.8468, 0, 0.2096], ["N", "2a", 0.2859, 0, 0.6872], ["N", "2a", 0.431, 0, 0.1888], ["N", "2a", 0.6268, 0, 0.9118], ["N", "2a", 0.8643, 0, 0.4588]]}}, "notes_on_the_results": {"notes": ["Through its 6 N, Ca shares faces with 2 Ca, edges with 4 Mg and 3 Al, and corners with 6 Mg and 4 Al. Through its 5 N, Mg1 shares edges with 3 Ca and 4 Al, and corners with 2 Ca, 6 Mg (Mg–N–Mg 100 to 167°) and 2 Al. Through its 4 N, Mg2 shares edges with 1 Ca and 2 Al, and corners with 4 Ca, 6 Mg (Mg–N–Mg 100 to 167°) and 3 Al. Through its 4 N, Al1 shares edges with 2 Ca and 4 Mg, and corners with 1 Mg and 5 Al (Al–N–Al 118 to 179°). Through its 4 N, Al2 shares edges with 1 Ca and 2 Mg, and corners with 4 Ca, 4 Mg and 5 Al (Al–N–Al 114 to 179°).", "The crystal lies 8 meV per atom above another structure of this formula, one from our own calculations in space group P4/m. That structure has a formation energy of −1.283 eV per atom and 11.9 Å³ per atom, and is listed with 18 atoms in its primitive cell. On its own mesh of k-points, that structure's gap is 3.0 eV in r²SCAN.", "No moments survive from a start with parallel spins.", "The band gap is indirect, from a point near k = (0, 0.14, 0) to Γ. At their nearest, the two edges' k-points lie 0.27 Å⁻¹ apart. The least direct gap lies at Γ. Here k is in the reciprocal axes of the conventional cell."]}, "run_times": {"relaxation_and_ground_state": ["The learned potential PET-MAD, first guess at the structure, which DFT may not use (9 atoms): 15 s on 4 vCPUs (Intel Xeon).", "r²SCAN single point, 2 runs (9 atoms): 11 s (81 k-points, spin-polarised) and 11 s (375 k-points) on 4 vCPUs (AMD EPYC).", "r²SCAN relaxation (9 atoms, 81 k-points, 6 steps): 13 s on 4 vCPUs (AMD EPYC).", "r²SCAN single point with band energies, 2 runs (9 atoms, 81 k-points): 10 s (bands at 14 k-points) and 23 s (bands at 169 k-points) on 4 vCPUs (AMD EPYC).", "Together these used 5.5 vCPU-minutes."]}}